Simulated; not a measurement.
{"formula": "Np2VCl8", "space_group": "C2/m", "property": "Bader charges", "method": {"name": "r²SCAN+U+rVV10 (U = 1 eV on V), with Bader's analysis of the density", "program": "our DFT code", "known_error": "In our tests on over 100 crystals, our DFT code's and VASP's mean charges of an element differed by 0.01 e in the median, and by about 0.3 e at most, in perchlorates, where our DFT code's match a calculation with all the electrons."}, "notes": ["Sites are numbered by element in the order of the structure's list, and are given only where an element's atoms differ by 0.05 e or more.", "A Bader charge is not an oxidation state: in a salt it's usually smaller, and in an alloy it also counts how the atoms share the space.", "Our own script averages the atoms' charges, and gives any maximum of the density on a bond between two like atoms of a non-metal or metalloid to those atoms.", "The values leave out spin–orbit coupling.", "The remaining notes are on the crystal's structure and ground state.", "A partly filled 5f shell has several states in r²SCAN, and a calculation can end in one that is up to 0.1 eV per atom above the lowest, with another gap and another ranking of the magnetic orders.", "The ground state's moments on neptunium are the spins alone, without the orbital moments that spin–orbit coupling brings. The real moments on neptunium, and their order, may be quite different, or they may vanish.", "r²SCAN puts the filled 5f levels of neptunium too high and the empty ones too low, so the real gap may be much wider than r²SCAN's, as it was by 1.5 to 2 eV in our tests of three dioxides.", "With spin–orbit coupling a gap in r²SCAN+U+rVV10 is usually too narrow, so it needn't be nearer the real one than the gap without.", "r²SCAN+U+rVV10 can choose the wrong magnetic order, or give one to a crystal that really has none."], "caution": "The crystal's structure or ground state is in some doubt; see the notes after the results.", "values": {"mean_charges_e": {"Np": 2.07, "V": 1.45, "Cl": -0.7}, "charges_of_unlike_sites_e": {"Cl1": -0.66, "Cl2": -0.72, "Cl3": -0.71, "Cl4": -0.71}, "mean_basin_volumes_Å3": {"Np": 20.0, "V": 11.8, "Cl": 28.0}}, "structure": {"cell": {"a": 19.683, "b": 3.904, "c": 7.252, "beta": 94.84}, "sites": [["Np", "4i", 0.3453, 0, 0.6777], ["V", "2a", 0, 0, 0], ["Cl", "4i", 0.1027, 0, 0.5297], ["Cl", "4i", 0.1267, 0, 0.0274], ["Cl", "4i", 0.2608, 0, 0.3111], ["Cl", "4i", 0.4916, 0, 0.777]], "relaxed_in": "r²SCAN+U+rVV10 (U = 1 eV on V)", "starting_structure": "a calculated one from the Alexandria database"}, "ground_state": {"method": "r²SCAN+U+rVV10", "program": "our DFT code", "energy_above_hull_meV_per_atom": 51, "magnetic_order": "ferrimagnetic", "kind_of_order_is_decided_in_this_method": false}, "notes_on_the_results": {"notes": ["The remaining notes are on the crystal's structure and ground state.", "The magnetic order is undecided, since the lowest states are too close to rank with confidence."]}, "run_times": {"this_property": ["Our DFT code, r²SCAN+U+rVV10 single point with Bader charges (11 atoms, 160 k-points, spin-polarised): 34 s on 16 vCPUs (Intel Xeon)."]}}